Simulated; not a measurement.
{"material": "amorphous Si₄₀Al₃₃B₂₇ oxide", "family": "silicate glasses and oxynitrides", "design": {"base": "B", "second": "Si", "second_percent": 40, "third": "Al", "third_percent": 33, "fourth": null, "fourth_percent": 0, "nitrogen": 0}, "nominal_atomic_percent": {"Al": 12.22, "B": 10.0, "O": 62.96, "Si": 14.81}, "method": "One cell of this glass, which learned potentials quenched from the melt and DFT then relaxed. One cell's values scatter about the glass's. Springs kept the hot anions from pairing. So fast a quench leaves more disorder than a real glass has, and the composition may really crystallise or unmix. VASP then calculated the cells in r²SCAN+rVV10 at one k-point, without spin. A cell counts as relaxed if no force is over 0.15 eV/Å. A learned potential proposes how the ions follow a strain or a field, and directions in which it slides are pinned. That can leave one cell's modulus a fifth too high. The moduli are Voigt's averages, an upper bound. Neighbours are counted within 1.32 times the cation's usual distance to its three nearest anions, and their means are over the cations. The mean bond length averages each kind of bond's median. The formation energy is from the elements' crystals and molecules, whose runs had their own cutoff and k-meshes, with no correction. The electrons' responses are plain r²SCAN's. The spectrum is of independent electrons on a finer mesh, with the empty bands raised by HSE06's shift. Tauc's line is fitted where α is 30,000 to 200,000 per cm, and no gap is given where it ends well below the cells' lowest transitions. The index is at 633 nm, from ε∞ in a finite field, with that spectrum's dispersion.", "check_against_measurements": {"summary": "Against measurements on dense films and bulk glasses of oxides and oxynitrides, this method's mean error, and its root-mean-square error in a change, were: density 1% low and 5% (45 cases); Young's modulus 18% low and 21% (29 cases); index 1% high and 3% (34 cases); dielectric constant κ 3% low and 37% (76 cases); Tauc gap 13% low and 23% (31 cases, and 1 with no value). Over amorphous materials of all sorts, they were 1% high and 2% for 50 bond lengths, and 1% high and 13% for 53 coordination numbers. No formation energy or thermal conductivity was compared.", "properties": {"density": {"bar": "met", "least_change_taken_as_resolved": "12%"}, "Young's modulus": {"bar": "missed, with an error in a change of 21% (23% among films), against a bar of 11% and 64% for predicting no change", "least_change_taken_as_resolved": "26%"}, "refractive index": {"bar": "missed, with an error in a change of 4.1% among films, against a bar of 3.5% and 19% for predicting no change", "least_change_taken_as_resolved": "7%"}, "dielectric constant κ": {"bar": "missed, with an error in a change of 37% (45% among films), against a bar of 15% and 90% for predicting no change", "least_change_taken_as_resolved": "57%"}, "Tauc gap": {"bar": "missed, with an error in a change of 23%, against a bar of 9% and 39% for predicting no change", "least_change_taken_as_resolved": "26%"}, "mean bond length": {"bar": "missed, with an error in a change of 2.7% among films, against a bar of 2% and 22% for predicting no change", "least_change_taken_as_resolved": "4%"}, "mean coordination number": {"bar": "missed, with an error in a change of 13% (15% among films), against a bar of 10% and 69% for predicting no change", "least_change_taken_as_resolved": "17%"}}}, "atoms_in_the_cell": {"Al": 12, "B": 10, "O": 63, "Si": 15}, "density_g_per_cm3": 2.419, "youngs_modulus_gpa": 71.662, "mean_coordination": 3.757, "mean_bond_length_angstrom": 1.612, "formation_energy_ev_per_atom": -2.908, "static_dielectric_constant": 4.792, "refractive_index": 1.536, "tauc_gap_ev": 7.001, "bulk_modulus_gpa": 47.639, "shear_modulus_gpa": 28.681, "electronic_dielectric_constant": 2.331, "hse06_gap_between_levels_at_gamma_ev": 6.144, "failures": [], "structure_from_the_learned_potential": {"cubic_cell_side_angstrom": 10.866, "positions_angstrom": {"Al": [[0.777, 1.173, 7.776], [1.38, 5.346, 9.445], [8.204, 2.684, 0.448], [5.255, 10.001, 10.084], [1.305, 8.828, 8.673], [5.58, 4.675, 0.238], [7.994, 2.985, 3.415], [6.089, 5.98, 8.273], [8.03, 2.432, 6.091], [4.009, 6.04, 4.179], [1.61, 7.555, 5.779], [0.411, 2.623, 10.846]], "B": [[5.862, 0.805, 7.425], [1.235, 2.224, 4.009], [0.444, 5.263, 6.682], [0.439, 4.456, 4.39], [3.922, 4.349, 8.774], [8.777, 9.794, 3.287], [8.007, 4.955, 9.911], [9.982, 0.959, 4.288], [7.689, 9.365, 5.443], [5.264, 9.578, 5.233]], "O": [[0.433, 6.563, 6.491], [10.012, 7.907, 0.295], [5.072, 2.607, 3.427], [7.358, 4.304, 0.104], [7.205, 3.559, 4.937], [1.627, 10.74, 8.663], [7.492, 6.009, 9.297], [1.513, 1.258, 0.121], [9.825, 2.442, 0.888], [8.904, 1.861, 4.536], [5.687, 5.796, 4.477], [9.135, 3.256, 7.097], [6.08, 0.068, 8.602], [0.68, 3.409, 3.574], [10.281, 0.456, 6.988], [7.81, 1.805, 9.858], [9.091, 7.022, 2.582], [5.09, 4.891, 9.366], [4.95, 0.585, 1.798], [5.186, 10.251, 4.067], [8.673, 4.41, 2.787], [4.56, 0.911, 7.041], [2.417, 8.234, 7.402], [6.798, 10.431, 10.819], [2.063, 1.931, 6.947], [0.227, 4.811, 8.019], [1.36, 7.791, 1.751], [7.18, 2.223, 1.999], [1.215, 7.106, 9.828], [10.634, 8.858, 7.957], [8.731, 9.362, 6.283], [4.018, 3.052, 8.382], [9.722, 10.627, 3.781], [8.28, 5.939, 4.885], [3.691, 10.676, 10.286], [5.077, 7.267, 7.691], [9.174, 4.3, 9.593], [3.259, 4.558, 3.74], [5.299, 6.182, 1.009], [4.091, 3.152, 5.775], [0.418, 1.251, 4.469], [10.743, 5.597, 3.925], [0.659, 4.295, 5.75], [1.431, 8.434, 4.331], [6.93, 1.352, 6.821], [1.355, 9.378, 10.526], [4.172, 9.017, 5.803], [2.568, 2.002, 3.949], [5.398, 8.818, 1.875], [7.408, 7.648, 0.677], [5.177, 8.276, 10.224], [10.855, 2.349, 8.952], [6.426, 9.45, 5.945], [5.017, 3.134, 0.816], [8.657, 10.327, 8.819], [8.84, 9.514, 1.968], [3.512, 7.29, 3.142], [3.006, 9.753, 2.538], [3.227, 6.652, 5.748], [6.638, 5.129, 6.881], [2.871, 5.152, 8.6], [1.052, 4.214, 10.649], [7.829, 9.241, 4.086]], "Si": [[9.969, 3.606, 8.382], [5.779, 7.698, 0.742], [5.471, 2.104, 1.947], [7.501, 0.274, 9.575], [9.571, 9.966, 7.523], [3.733, 3.116, 4.194], [4.612, 10.045, 2.56], [6.888, 5.187, 5.316], [0.747, 7.969, 0.304], [9.17, 5.749, 3.528], [3.616, 2.248, 7.025], [2.32, 8.322, 2.981], [3.902, 7.76, 6.791], [2.128, 0.014, 10.249], [8.785, 8.015, 1.361]]}}, "structure_relaxed_by_dft": {"cubic_cell_side_angstrom": 10.85, "positions_angstrom": {"Al": [[0.775, 1.167, 7.764], [1.389, 5.336, 9.425], [8.19, 2.694, 0.443], [5.252, 9.968, 10.055], [1.299, 8.807, 8.666], [5.576, 4.671, 0.237], [7.982, 2.974, 3.409], [6.096, 6.0, 8.268], [8.019, 2.432, 6.083], [3.999, 6.037, 4.177], [1.59, 7.564, 5.773], [0.415, 2.619, 10.838]], "B": [[5.858, 0.791, 7.409], [1.245, 2.197, 4.008], [0.463, 5.241, 6.659], [0.454, 4.429, 4.363], [3.938, 4.345, 8.756], [8.748, 9.768, 3.289], [8.005, 4.969, 9.893], [9.97, 0.941, 4.301], [7.661, 9.357, 5.448], [5.236, 9.595, 5.229]], "O": [[0.435, 6.542, 6.472], [9.992, 7.895, 0.289], [5.078, 2.615, 3.419], [7.353, 4.313, 0.104], [7.199, 3.56, 4.931], [1.618, 10.715, 8.652], [7.503, 6.032, 9.283], [1.509, 1.252, 0.127], [9.808, 2.437, 0.884], [8.894, 1.856, 4.534], [5.677, 5.802, 4.482], [9.137, 3.263, 7.069], [6.069, 0.052, 8.592], [0.683, 3.375, 3.553], [10.266, 0.445, 6.97], [7.768, 1.814, 9.851], [9.088, 7.025, 2.586], [5.101, 4.9, 9.353], [4.936, 0.595, 1.784], [5.159, 10.265, 4.058], [8.652, 4.404, 2.78], [4.553, 0.896, 7.02], [2.401, 8.225, 7.388], [6.785, 10.404, 10.81], [2.064, 1.941, 6.957], [0.248, 4.792, 8.004], [1.356, 7.769, 1.748], [7.172, 2.227, 1.986], [1.219, 7.094, 9.807], [10.608, 8.828, 7.958], [8.707, 9.334, 6.285], [4.05, 3.045, 8.372], [9.692, 10.597, 3.796], [8.279, 5.933, 4.882], [3.688, 10.635, 10.264], [5.064, 7.262, 7.677], [9.164, 4.296, 9.567], [3.252, 4.555, 3.735], [5.281, 6.163, 1.033], [4.102, 3.159, 5.774], [0.428, 1.228, 4.478], [10.737, 5.574, 3.902], [0.691, 4.274, 5.726], [1.416, 8.44, 4.323], [6.928, 1.355, 6.821], [1.35, 9.36, 10.515], [4.15, 9.007, 5.786], [2.584, 1.988, 3.961], [5.384, 8.813, 1.872], [7.389, 7.62, 0.684], [5.168, 8.243, 10.205], [10.835, 2.334, 8.943], [6.399, 9.489, 5.952], [5.005, 3.135, 0.806], [8.651, 10.327, 8.815], [8.81, 9.505, 1.963], [3.506, 7.293, 3.146], [2.989, 9.749, 2.517], [3.206, 6.645, 5.734], [6.633, 5.128, 6.882], [2.879, 5.141, 8.579], [1.06, 4.206, 10.632], [7.798, 9.212, 4.089]], "Si": [[9.965, 3.6, 8.364], [5.762, 7.678, 0.753], [5.466, 2.107, 1.937], [7.485, 0.275, 9.569], [9.553, 9.943, 7.516], [3.74, 3.116, 4.194], [4.596, 10.044, 2.55], [6.884, 5.185, 5.315], [0.743, 7.951, 0.302], [9.165, 5.742, 3.519], [3.623, 2.243, 7.017], [2.307, 8.319, 2.976], [3.888, 7.751, 6.776], [2.125, 0.006, 10.239], [8.767, 8.006, 1.357]]}}, "run_times": ["melt and quench on the learned potential PET-MAD-S 1.6 (with VASP's single points, to correct its pressure), 6 runs (97 to 100 atoms): 5,468 to 7,754 s each on 4 vCPUs (AMD EPYC).", "r²SCAN+rVV10 relaxation in VASP, 6 runs (97 to 100 atoms): 265 to 537 s each on 16 vCPUs (AMD EPYC, Intel Xeon).", "r²SCAN response to a field in VASP, 4 runs (97 to 100 atoms): 791 to 2,331 s each on 16 vCPUs (AMD EPYC, Intel Xeon).", "r²SCAN response to a field in VASP (again, by damped steps, as the Born charges had missed their sum rule), 2 runs (97 to 100 atoms): 1,678 to 1,699 s each on 16 vCPUs (AMD EPYC).", "r²SCAN+rVV10 force constants in VASP, 4 runs (97 to 100 atoms): 537 to 809 s each on 16 vCPUs (AMD EPYC, Intel Xeon).", "r²SCAN+rVV10 elastic constants in VASP, 6 runs (97 to 100 atoms): 559 to 1,005 s each on 16 vCPUs (AMD EPYC, Intel Xeon).", "HSE06 levels in VASP, 4 runs (97 to 100 atoms): 124 to 164 s each on 16 vCPUs (AMD EPYC, Intel Xeon).", "r²SCAN optical spectrum in VASP, 4 runs (97 to 100 atoms): 280 to 561 s each on 16 vCPUs (AMD EPYC, Intel Xeon)."]}